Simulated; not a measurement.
{"step": "Al(EtCp)(CH3)* → Al(CH3)* + (EtCp)*", "abbreviations": {"EtCp": "ethylcyclopentadienyl, C7H9"}, "face": "CoAl(110)", "about": "Part of a network of reactions for the thermal atomic layer deposition of CoAl on itself. The slab was cut from the crystal at rev-vdW-DF2's lattice (a = 2.839 Å), and is 6.2 Å thick, with its lowest 50% of atoms held and Al and Co outermost. It's the face that NiAl and RhAl have lowest in rev-vdW-DF2, and its surface energy is 5% above that of CoAl's own lowest, (210), at the middle of the film's range of chemical potentials. In rev-vdW-DF2's tests of this slab with Cl, CO and an adatom, a finer k-mesh than the energies' moved an energy of adsorption by up to 0.02 eV (0.8%), a wider cell (where the site was the same) by 0.006 eV (0.3%), and more held layers by 0.04 eV (1.9%), where the percentages are of those energies' mean size. The clean slab has no moment in rev-vdW-DF2, but r²SCAN+rVV10 has a magnetic state that is 41 meV an atom lower, which isn't used.", "method": "Plane-wave PAW DFT in our DFT code. rev-vdW-DF2 made the structures and vibrations, from starts that learned potentials proposed, and r²SCAN+rVV10, optB88-vdW and RPBE are single points on those structures. optB88-vdW is close kin to rev-vdW-DF2, so their agreement shows little, and RPBE has no dispersion, so it binds large fragments too weakly. A star marks what is adsorbed. Each fragment is alone in its cell on a clean face, where a film that grows is crowded and rough. Energies are electronic, with no zero-point energy unless they say so. The slab is Al32Co32, with its lowest 32 atoms held, in a cell of 0.91 nm² by 25 Å, with a dipole correction. Its k-mesh is 2×2 shifted for structures and 3×3 shifted for energies, which are extrapolated from a Gaussian smearing of 0.2 eV. Each energy had a search for lower electronic states. rev-vdW-DF2's also tested for a magnet, and the other methods have spin only where it found one. Wavenumbers are with the slab held still, so by the reduced mass the stretch of a bond to one of its atoms is too low, by up to about half where that atom is much the lighter. Reactants and products are each at their lowest found, and apart, from runs that aren't among those timed here. Atoms count as bonded within 1.22 times the sum of their covalent radii plus 0.1 Å, and hollows of different stacking aren't told apart.", "search": "The learned potential PET-MAD began 32 scans, and refined the lowest, which it also tried at 24 other places. Another learned potential climbed from 32 copies of the lowest tops. DFT tried 4 of the lowest paths, and a lower one may exist. Moves between sites and conformers are taken to be faster than the step. One calculator jumped between all these structures, which is the likely cause of any warning on its trajectory's energy.", "known_errors": ["Against 15 barriers of small molecules on Ru, Rh, Ir and NiAl, derived from measurements (three are those of functionals that match molecular beams, one of them RPBE), the mean absolute error was 0.41 eV (46% of the mean size) in rev-vdW-DF2, 0.50 (55%) in r²SCAN+rVV10, 0.35 (39%) in optB88-vdW and 0.16 (18%) in RPBE. On average rev-vdW-DF2 put the 7 from the gas 0.56 eV (77%) too low, the 5 splittings on the surface 0.29 eV (31%) too low and the 3 recombinations 0.28 eV (22%) too high. In rev-vdW-DF2, 29 differences between them of over 0.2 eV (0.87 on average) were 58% off, and 86% had the right sign. So rev-vdW-DF2 missed our pass mark (0.2 eV and 25%, with differences under 50% off and 85% right in sign). RPBE met it. Trends between faces are barely tested. No measured case had a halogen, a precursor or a large ligand, or was on Mo or a silicide.", "In all 26 whole reactions that were checked against tabulated enthalpies (of metal halides, carbonyls and RuO₄), all four methods put the way from the gaseous precursor to the film too far uphill, by a mean 1.6 to 1.9 eV a molecule (47% to 57% of the mean size). Their spread doesn't show this error, and how it's shared among the steps is unknown.", "A random 162 steps were searched again on PET-MAD alone, about three times as hard and from another seed. In rev-vdW-DF2 its top was over 0.1 eV lower (about 14% of a typical barrier) in 24, and that much higher in 11. Only 10 of the lower ones were converged saddles that lead to the products, and those were at most 0.5 eV lower.", "As a test of the program alone, VASP made r²SCAN+rVV10 single points on the same structures for 1099 steps of smaller fragments without spin. Its barriers differed from our DFT code's by a mean 0.004 eV (0.6% of their mean size), and by at most 0.03."], "outcome": "The top is a saddle that was converged on DFT's forces, with a negative curvature along its mode. DFT relaxations from its two sides gave the structures before and after it. Those could stop at 0.05 eV/Å, so either may be a shelf and no true minimum.", "top_above_the_reactants_eV": {"rev-vdW-DF2": 0.49, "r²SCAN+rVV10": 0.65, "optB88-vdW": 0.44, "RPBE": 0.37, "range": "0.28 eV, 57% of their mean size (0.21 eV without RPBE)"}, "reaction_energy_eV": {"rev-vdW-DF2": 0.03, "r²SCAN+rVV10": 0.18, "optB88-vdW": -0.04, "RPBE": -0.37, "range": "0.55 eV, 355% of their mean size (0.22 eV without RPBE)", "signs": "differ"}, "rates": {"about": "By transition-state theory, at kT/h over the highest in free energy of the top and the two sides, with no tunnelling, diffusion or count of equivalent paths. Where two fragments meet, a constant is per site, and is to be multiplied by both coverages. The adsorbate's atoms vibrate harmonically on a rigid slab, with imaginary modes and those under 50 cm⁻¹ raised to that, which understates the entropy of what is loosely bound.", "°C": [200, 300, 400], "forward": {"rev-vdW-DF2_zero_point_change_to_the_top_eV": 0.01, "rev-vdW-DF2_prefactor_over_the_top_at_300_°C_per_s": "1.3e+13", "log10_rate_constant_per_s": {"rev-vdW-DF2": [7.7, 8.7, 9.4], "r²SCAN+rVV10": [6.1, 7.3, 8.2], "optB88-vdW": [8.3, 9.2, 9.8], "RPBE": [9.1, 9.8, 10.3], "range": [3.0, 2.5, 2.1], "range_without_RPBE": [2.2, 1.9, 1.6]}}, "backward": {"rev-vdW-DF2_zero_point_change_to_the_top_eV": -0.01, "rev-vdW-DF2_prefactor_over_the_top_at_300_°C_per_s": "1.9e+11", "log10_rate_constant_per_s": {"rev-vdW-DF2": [6.4, 7.3, 7.9], "r²SCAN+rVV10": [6.4, 7.2, 7.8], "optB88-vdW": [6.3, 7.2, 7.8], "RPBE": [3.5, 4.9, 5.8], "range": [2.9, 2.4, 2.1], "range_without_RPBE": [0.1, 0.1, 0.1]}}}, "in_rev-vdW-DF2": {"apart": {"Al(EtCp)(CH3)*": "Al to 2 Al and 2 Co; C to 1 Co (×2); C to 1 Al and 1 Co (×2); C to 1 Al", "Al(CH3)*": "Al to 2 Al and 2 Co", "(EtCp)*": "C to 1 Co (×2); C to 1 Al and 1 Co"}, "along_the_path": {"before": {"eV_against_the_top_on_the_structures_mesh": -0.41, "parting_Al1–C18_Å": 2.21, "bonded": "Al to 2 Al and 2 Co; C to 1 Co (×3); C to 1 Al and 1 Co; C to 1 Al"}, "top": {"eV_against_the_top_on_the_structures_mesh": 0.0, "parting_Al1–C18_Å": 2.68, "bonded": "Al to 2 Al and 2 Co; C to 1 Co (×2); C to 1 Al and 1 Co; C to 1 Al"}, "after": {"eV_against_the_top_on_the_structures_mesh": -0.21, "parting_Al1–C18_Å": 2.95, "bonded": "Al to 2 Al and 2 Co; C to 1 Co (×2); C to 1 Al and 1 Co"}}, "at_the_top": {"bonds_to_the_slab_Å": {"Al1–Co(s)": [2.38, 2.38], "Al1–Al(s)": [2.71, 2.74], "C13–Co(s)": [2.12], "C14–Co(s)": [2.13], "C14–Al(s)": [2.36], "C16–Co(s)": [2.09], "C18–Al(s)": [2.52]}, "own_bonds_Å": {"Al1–C2": 1.97, "C6–C10": 1.53, "C10–C13": 1.53, "C13–C14": 1.5, "C14–C16": 1.46, "C16–C18": 1.47, "C13–C20": 1.45, "C18–C20": 1.41}, "bader_charge_e": 0.03, "bader_charges_e": {"Al1": 1.64, "C2": -0.71, "C6": 0.01, "C10": 0.04, "C13": -0.14, "C14": -0.34, "C16": -0.15, "C18": -0.3, "C20": -0.11}, "work_function_eV": {"clean": 5.0, "with_it": 4.09}, "d_band_centre_of_the_bonded_atoms_when_clean_eV": -0.72, "largest_move_of_a_slab_atom_Å": 0.18, "wavenumbers_cm-1": "163i 69 82 92 114 125 135 149 162 179 184 239 249 264 275 320 414 537 566 613 618 626 654 686 763 765 801 835 864 902 954 966 994 1023 1032 1052 1102 1168 1179 1221 1240 1273 1302 1334 1356 1378 1394 1401 1426 1432 1446 2856 2875 2884 2921 2977 2978 2995 3003 3021 3067 3081 3102", "structure_Å": "Al1 0.00 0.00 1.73; C2 -0.54 0.08 3.62; H3 -0.57 -0.94 4.05; H4 -1.56 0.50 3.69; H5 0.12 0.69 4.25; C6 2.27 -5.41 3.27; H7 1.57 -4.84 3.90; H8 2.59 -6.29 3.84; H9 1.70 -5.77 2.39; C10 3.47 -4.56 2.86; H11 4.24 -5.19 2.38; H12 3.95 -4.17 3.78; C13 3.16 -3.35 1.98; C14 4.25 -2.34 1.78; H15 5.25 -2.58 2.18; C16 3.71 -1.01 2.00; H17 4.31 -0.21 2.44; C18 2.31 -1.19 2.40; H19 1.80 -0.49 3.07; C20 1.99 -2.56 2.32; H21 1.05 -2.99 2.65; Al(s) 1.68 -1.17 -0.04; Al(s) -1.64 1.18 -0.12; Co(s) -0.78 -1.16 -0.20; Co(s) 0.84 1.15 -0.18; Co(s) 2.50 -3.51 -0.02; Al(s) 5.03 -3.52 -0.11; Co(s) 4.17 -1.22 -0.03"}}, "doubts": ["Some of these results are doubtful; see the notes after them."], "notes_on_the_results": {"doubts": ["Al(EtCp)(CH3)* has a ring that lies on the slab, and holds its Al by only one carbon, so it's well on the way to splitting."]}, "run_times": ["a search for a fragment's poses with the learned potential PET-MAD (85 atoms): 720 s on 16 vCPUs (AMD EPYC).", "a search for a step's saddles with the learned potential PET-MAD (85 atoms): 982 s on 16 vCPUs (AMD EPYC).", "rev-vdW-DF2 search for a saddle and its ends in our DFT code, with the learned potential PET-MAD choosing the steps, 2 runs (85 atoms): 491 to 638 s each on 16 vCPUs (AMD EPYC, Intel Xeon).", "rev-vdW-DF2 relaxation of a slab in our DFT code (64 atoms): 17 s on 16 vCPUs (AMD EPYC).", "rev-vdW-DF2 single point on a slab in our DFT code, with a search for lower electronic states, 3 runs (64 to 85 atoms): 11 to 326 s each on 16 vCPUs (AMD EPYC).", "r²SCAN+rVV10 single point on a slab in our DFT code, with a search for lower electronic states, 2 runs (64 to 85 atoms): 66 to 94 s each on 16 vCPUs (AMD EPYC).", "optB88-vdW single point on a slab in our DFT code, with a search for lower electronic states, 2 runs (64 to 85 atoms): 23 to 66 s each on 16 vCPUs (AMD EPYC).", "RPBE single point on a slab in our DFT code, with a search for lower electronic states, 2 runs (64 to 85 atoms): 18 to 22 s each on 16 vCPUs (AMD EPYC).", "searches for saddles and their ends with a learned potential, and not DFT (85 atoms): 10 s on one shared H100.", "rev-vdW-DF2 force constants of an adsorbate by finite differences in our DFT code, 4 runs (85 atoms): 392 to 1,099 s each on 16 vCPUs (AMD EPYC, Intel Xeon)."]}